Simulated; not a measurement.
{"formula": "Ba3NiGe2O8", "space_group": "P-3m1", "property": "band gap and magnetic moments under pressure", "method": {"name": "r²SCAN+U (U = 2.4 eV on Ni), from cells of slightly less and more volume with the shape and atoms relaxed, at 0 K", "program": "dft", "known_error": "In our tests of r²SCAN on nine mostly stiff crystals without moments, the gap's dE/d ln V was on average 1.0 eV from the measured one and its dE/dP 7 meV per GPa, though a soft crystal's error per GPa can be many times that, and those tests say nothing of a magnet's slopes."}, "notes": ["The remaining notes are on the crystal's structure and ground state.", "In our tests on oxides of divalent Mn or Ni, the gap in r²SCAN with a U was mostly too narrow, by up to 1.8 eV.", "r²SCAN+U can choose the wrong magnetic order, or give one to a crystal that really has none."], "caution": "Some of these results are doubtful; see the notes after them.", "values": {"gap_slope_with_pressure_meV_per_GPa": null, "gap_slope_with_log_volume_eV": null, "least_direct_gap_slope_with_log_volume_eV": null, "log_moment_slope_with_log_volume": -0.01, "hydrostatic_bulk_modulus_GPa": 97.5}, "structure": {"cell": {"a": 5.706, "c": 7.383}, "sites": [["Ba", "1a", 0, 0, 0], ["Ba", "2d", "1/3", "2/3", 0.3414], ["Ni", "1b", 0, 0, 0.5], ["Ge", "2d", "1/3", "2/3", 0.7726], ["O", "2d", "1/3", "2/3", 0.0049], ["O", "6i", 0.1679, 0.8321, 0.6794]], "relaxed_in": "r²SCAN+U (U = 2.4 eV on Ni)", "starting_structure": "a calculated one from the Alexandria database"}, "ground_state": {"method": "r²SCAN+U", "program": "dft", "energy_above_hull_meV_per_atom": 31, "band_gap_eV": 3.98, "magnetic_order": "antiferromagnetic"}, "notes_on_the_results": {"notes": ["With 2% less and more volume (steps of 0.02 in ln V), and the shape and atoms relaxed, in the same magnetic order, the pressure changes by +2.03 and −1.86 GPa, which is a bulk modulus of 97.5 GPa. Each 1% of volume changes a by 0.36% and c by 0.27%.", "The r²SCAN+U gap changes by +53 meV when squeezed and by −78 meV when stretched. Those make no single slope. The squeezed side alone gives a dE/d ln V of −2.64 eV and the stretched side −3.88, and neither counts as a result.", "The least direct gap changes by +78 meV when squeezed and by −89 meV when stretched. Those make no single slope. The squeezed side alone gives a dE/d ln V of −3.92 eV and the stretched side −4.47, and neither counts as a result.", "The integral of the spin density's size, which is 0.15 μB per atom, changes by +0.03% when squeezed and by −0.03% when stretched, so d ln m/d ln V is −0.01."]}, "run_times": {"this_property": ["r²SCAN+U relaxation in a fixed cell, 7 runs (28 atoms, 90 k-points, spin-polarised): from 34 s (3 steps) to 55 s (4 steps) on 16 vCPUs (AMD EPYC), summing to 5.0 min.", "r²SCAN+U single point with band energies, 3 runs (28 atoms, 90 k-points, spin-polarised): from 31 s to 32 s (both of those: bands at 33 k-points) on 16 vCPUs (AMD EPYC), summing to 95 s.", "Together these used 1.8 vCPU-hours."]}}